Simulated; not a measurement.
{"formula": "Li4GdBiO6", "space_group": "C2", "property": "electric field gradients and quadrupole couplings", "method": {"name": "r²SCAN", "program": "dft", "known_error": "In our tests on 74 crystals, none a known magnet or with a U, 83 quadrupole couplings lay typically 10% from the measured ones, but small ones can be far off, and in four salts with nearly degenerate d orbitals Fe's Mössbauer splittings were mostly 1.6 to 3 times too large."}, "notes": ["The gradients are for atoms at rest. Vzz is the tensor's principal value of largest size. A coupling is the size of eQVzz/h, for the isotope's tabulated quadrupole moment Q (Stone, IAEA, INDC(NDS)-0833, 2021, and for Bi arXiv:2503.19488). A site's number counts its element's sites in the structure's order. The gradients are calculated with harder PAW data than usual, which can change the gradients at elements other than Bi by about a tenth.", "Spin–orbit coupling is left out, which can move the gradients at and beside Gd and Bi. In our tests it moved some heavy elements' by next to nothing, and Bi's in Bi₂Se₃ by over half.", "The gradient at Gd is less sure than the known error says: in our tests on three metals, Gd's was 0.4 to 1.6 times the measured one.", "The gradients are those of the magnetic state, whose order, uneven filling of the orbitals or slight distortion can give a site a gradient or an asymmetry that the structure's symmetry forbids. Where it makes a site's atoms differ, the largest is given. An NQR line leaves out the hyperfine field of that order, which would split it.", "The remaining notes are on the crystal's structure and ground state.", "The gap in r²SCAN is typically 20 to 30% too narrow, by our tests.", "r²SCAN can choose the wrong magnetic order, or give one to a crystal that really has none."], "caution": "Some of these results are doubtful; see the notes after them.", "values": {"sites": {"Li1": {"Vzz_1e21_V_per_m2": -0.132, "asymmetry": 0.11, "isotope": "7Li", "quadrupole_coupling_size_MHz": 0.127, "highest_NQR_line_MHz": 0.064}, "Li2": {"Vzz_1e21_V_per_m2": -0.21, "asymmetry": 0.14, "isotope": "7Li", "quadrupole_coupling_size_MHz": 0.203, "highest_NQR_line_MHz": 0.102}, "Li3": {"Vzz_1e21_V_per_m2": -0.118, "asymmetry": 0.62, "isotope": "7Li", "quadrupole_coupling_size_MHz": 0.114, "highest_NQR_line_MHz": 0.061}, "Li4": {"Vzz_1e21_V_per_m2": 0.025, "asymmetry": 0.07, "isotope": "7Li", "quadrupole_coupling_size_MHz": 0.024, "highest_NQR_line_MHz": 0.012}, "Gd": {"Vzz_1e21_V_per_m2": 11.9, "asymmetry": 0.26, "isotope": "155Gd", "quadrupole_coupling_size_MHz": 364, "highest_NQR_line_MHz": 184}, "Bi": {"Vzz_1e21_V_per_m2": -3.17, "asymmetry": 0.9, "Vzz_axis": "along b", "isotope": "209Bi", "quadrupole_coupling_size_MHz": 32.4, "highest_NQR_line_MHz": 5.02}, "O1": {"Vzz_1e21_V_per_m2": 9.52, "asymmetry": 0.15, "isotope": "17O", "quadrupole_coupling_size_MHz": 5.89, "highest_NQR_line_MHz": 1.76}, "O2": {"Vzz_1e21_V_per_m2": 8.74, "asymmetry": 0.15, "isotope": "17O", "quadrupole_coupling_size_MHz": 5.41, "highest_NQR_line_MHz": 1.62}, "O3": {"Vzz_1e21_V_per_m2": 8.91, "asymmetry": 0.18, "isotope": "17O", "quadrupole_coupling_size_MHz": 5.52, "highest_NQR_line_MHz": 1.64}}}, "structure": {"cell": {"a": 5.507, "b": 9.858, "c": 5.277, "beta": 107.15}, "sites": [["Li", "2a", 0, 0, 0], ["Li", "2a", 0, 0.3081, 0], ["Li", "2a", 0, 0.5912, 0], ["Li", "2b", 0, 0.1298, 0.5], ["Gd", "2b", 0, 0.7888, 0.5], ["Bi", "2b", 0, 0.4563, 0.5], ["O", "4c", 0.2138, 0.3004, 0.7374], ["O", "4c", 0.2415, 0.4579, 0.2546], ["O", "4c", 0.2262, 0.6098, 0.7404]], "relaxed_in": "r²SCAN", "starting_structure": "a calculated one from the Open Quantum Materials Database"}, "ground_state": {"method": "r²SCAN", "program": "dft", "energy_above_hull_meV_per_atom": 56, "magnetic_order": "ferromagnetic", "kind_of_order_is_decided_in_this_method": false}, "notes_on_the_results": {"notes": ["By Löwdin's projections, Bi's p orbital along the axis of Vzz holds 0.60 electrons, and the two across it 0.60 each on average. These counts move charge from anions to cations, so they compare only between sites with like neighbours, and to about 0.03 electron. In our tests an imbalance of under 0.2 electron followed the gradient poorly.", "Where the asymmetry is near 1, Vzz's sign and axis say little.", "The remaining notes are on the crystal's structure and ground state.", "The magnetic order is undecided, since the lowest states are too close to rank with confidence.", "The gap depends on the order: in r²SCAN and on the same k-points, another state, with opposed spins and no net moment, has a gap that is 0.05 eV wider."]}, "run_times": {"this_property": ["r²SCAN single point with electric field gradients (12 atoms, 288 k-points, spin-polarised, 800 eV cutoff): 1.8 min on 16 vCPUs (Intel Xeon).", "r²SCAN single point (12 atoms, 288 k-points, spin-polarised): 81 s on 16 vCPUs (Intel Xeon).", "Together these used 50 vCPU-minutes."]}}